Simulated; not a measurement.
{"formula": "La3GaGe", "space_group": "Pmmn", "property": "plasma frequency and Fermi velocity", "method": {"name": "r²SCAN", "program": "The DFT code and BoltzTraP2 26.3.1", "known_error": "In our tests on 28 metals, its plasma frequencies missed the measured ones by 13% in the median and were mostly too high, most of all in the magnets Fe and FeSn, at 1.7 and 2.6 times the measured."}, "notes": ["BoltzTraP2 interpolated the bands from 2180 irreducible k-points. The sums over the Fermi surface are at 300 K, without spin–orbit coupling. The plasma frequency is Drude's, unscreened. All electrons are taken to have one mean free path λ, which isn't calculated. Correlations that make electrons heavier are left out."], "structure": {"origin_choice": 2, "cell": {"a": 4.697, "b": 9.123, "c": 6.844}, "sites": [["La", "2a", 0.25, 0.25, 0.2411], ["La", "4e", 0.25, 0.0488, 0.743], ["Ga", "2b", 0.25, 0.75, 0.0649], ["Ge", "2b", 0.25, 0.75, 0.4511]], "relaxed_in": "r²SCAN", "starting_structure": "a calculated one from the Alexandria database"}, "values": {"plasma_frequency_eV": 2.0, "rms_fermi_velocity_1e5_m_per_s": 2.82, "resistivity_times_mean_free_path_1e-16_ohm_m2": 37.5, "lowest_plasma_frequency_eV": 1.29, "highest_plasma_frequency_eV": 2.4, "resistivity_times_mean_free_path_along_best_axis_1e-16_ohm_m2": 27.4, "resistivity_times_mean_free_path_along_worst_axis_1e-16_ohm_m2": 75.1}, "ground_state": {"method": "r²SCAN", "program": "dft", "energy_above_hull_meV_per_atom": 77, "magnetic_order": "none"}, "notes_on_the_results": {"notes": ["The plasma frequency is 2.40 eV along c, 2.14 along b and 1.29 along a, with a root mean square of 2.00. On their own k-mesh, these sums have 0.57 states per eV and atom at the Fermi level.", "The resistivity times λ is 27.4 × 10⁻¹⁶ Ω m² along c, 33.0 along b and 75.1 along a, with a harmonic mean of 37.5."]}, "run_times": {"this_property": ["r²SCAN single point with band energies, 10 runs (10 atoms, 144 k-points): from 10 s (bands at 60 k-points) to 50 s (bands at 1,090 k-points) on 16 vCPUs (AMD EPYC), summing to 4.8 min.", "BoltzTraP2, band interpolation and Boltzmann transport, 5 runs (10 atoms, 10 bands): from 3 s (60 irreducible k-points) to 47 s (2,180 irreducible k-points) on 4 vCPUs (AMD EPYC), summing to 64 s.", "Together these used 82 vCPU-minutes."]}}